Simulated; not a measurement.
{"formula": "Ba2Au6GaBi", "space_group": "C2/m", "property": "Bader charges", "method": {"name": "r²SCAN, with Bader's analysis of the density", "program": "our DFT code", "known_error": "In our tests on over 100 crystals, our DFT code's and VASP's mean charges of an element differed by 0.01 e in the median, and by about 0.3 e at most, in perchlorates, where our DFT code's match a calculation with all the electrons."}, "notes": ["Sites are numbered by element in the order of the structure's list, and are given only where an element's atoms differ by 0.05 e or more.", "A Bader charge is not an oxidation state: in a salt it's usually smaller, and in an alloy it also counts how the atoms share the space.", "Our own script averages the atoms' charges, and gives any maximum of the density on a bond between two like atoms of a non-metal or metalloid to those atoms.", "Electrons between the atoms, as in an electride, count as an atom's unless the density has a maximum there.", "The values leave out spin–orbit coupling."], "values": {"mean_charges_e": {"Ba": 1.41, "Au": -0.57, "Ga": 0.6, "Bi": 0.02}, "charges_of_unlike_sites_e": {"Au1": -0.52, "Au2": -0.6}, "mean_basin_volumes_Å3": {"Ba": 28.2, "Au": 26.9, "Ga": 15.5, "Bi": 31.2}}, "structure": {"cell": {"a": 13.164, "b": 5.758, "c": 9.323, "beta": 131.52}, "sites": [["Ba", "4i", 0.2415, 0, 0.7025], ["Au", "4i", 0.2451, 0, 0.0955], ["Au", "8j", 0.0112, 0.2535, 0.7868], ["Ga", "2a", 0, 0, 0], ["Bi", "2d", 0, 0.5, 0.5]], "relaxed_in": "r²SCAN", "starting_structure": "a calculated one from the Alexandria database"}, "ground_state": {"method": "r²SCAN", "program": "our DFT code", "energy_above_hull_meV_per_atom": 121, "magnetic_order": "none"}, "run_times": {"this_property": ["Our DFT code, r²SCAN single point with Bader charges (10 atoms, 360 k-points): 37 s on 16 vCPUs (Intel Xeon)."]}}